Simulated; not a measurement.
{"formula": "VMoPt2", "space_group": "Cmmm", "property": "altermagnetism and spin splitting", "method": {"name": "r²SCAN", "program": "dft", "known_error": "Its classing of a given order agreed with a second analysis for all 137 antiferromagnets in our tests, so it is as sure as the calculated order and structure."}, "notes": ["The values leave out spin–orbit coupling.", "The remaining notes are on the crystal's structure and ground state.", "r²SCAN can give a metal moments that are too large, or that the real one lacks, and can choose the wrong order."], "structure": {"cell": {"a": 5.407, "b": 8.049, "c": 2.711}, "sites": [["V", "2a", 0, 0, 0], ["Mo", "2b", 0.5, 0, 0], ["Pt", "4f", 0.25, 0.25, 0.5]], "relaxed_in": "r²SCAN", "starting_structure": "a calculated one from the Alexandria database"}, "values": {"is_altermagnet": false, "largest_spin_moment_within_a_sphere_μB": 1.29}, "ground_state": {"method": "r²SCAN", "program": "dft", "energy_above_hull_meV_per_atom": 46, "magnetic_order": "antiferromagnetic"}, "notes_on_the_results": {"notes": ["In the calculated order, spins are opposed in all of the V–V pairs at 2.71 Å. The real crystal's pattern can be another.", "It isn't an altermagnet, since a translation takes one spin's atoms to the other's, which makes the two spins' bands the same at every k-point. None of the orders that were searched is one."]}}